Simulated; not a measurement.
{"formula": "Sc3ZrO", "space_group": "P4/mmm", "property": "electric field gradients and quadrupole couplings", "method": {"name": "r²SCAN", "program": "dft", "known_error": "In our tests on 74 crystals, none a known magnet or with a U, 83 quadrupole couplings lay typically 10% from the measured ones, but small ones can be far off, and in four salts with nearly degenerate d orbitals Fe's Mössbauer splittings were mostly 1.6 to 3 times too large."}, "notes": ["The gradients are for atoms at rest. Vzz is the tensor's principal value of largest size. A coupling is the size of eQVzz/h, for the isotope's tabulated quadrupole moment Q (Stone, IAEA, INDC(NDS)-0833, 2021). A site's number counts its element's sites in the structure's order.", "The gradients are those of the magnetic state, whose order, uneven filling of the orbitals or slight distortion can give a site a gradient or an asymmetry that the structure's symmetry forbids. Where it makes a site's atoms differ, the largest is given. An NQR line leaves out the hyperfine field of that order, which would split it.", "The remaining notes are on the crystal's structure and ground state.", "r²SCAN can give a metal moments that are too large, or that the real one lacks, and can choose the wrong order."], "caution": "Some of these results are doubtful; see the notes after them.", "structure": {"cell": {"a": 4.634, "c": 4.398}, "sites": [["Sc", "1a", 0, 0, 0], ["Sc", "2e", 0, 0.5, 0.5], ["Zr", "1c", 0.5, 0.5, 0], ["O", "1b", 0, 0, 0.5]], "relaxed_in": "r²SCAN", "starting_structure": "a calculated one from the Alexandria database"}, "values": {"sites": {"Sc1": {"Vzz_1e21_V_per_m2": -2.69, "asymmetry": 0.0, "Vzz_axis": "along c (towards a neighbouring O)", "isotope": "45Sc", "quadrupole_coupling_size_MHz": 14.3, "highest_NQR_line_MHz": 3.06}, "Sc2": {"Vzz_1e21_V_per_m2": 0.88, "asymmetry": 0.23, "Vzz_axis": "along c", "isotope": "45Sc", "quadrupole_coupling_size_MHz": 4.66, "highest_NQR_line_MHz": 0.994}, "Zr": {"Vzz_1e21_V_per_m2": -0.44, "asymmetry": 0.0, "isotope": "91Zr", "quadrupole_coupling_size_MHz": 1.88, "highest_NQR_line_MHz": 0.565}, "O": {"Vzz_1e21_V_per_m2": -1.4, "asymmetry": 0.0, "isotope": "17O", "quadrupole_coupling_size_MHz": 0.864, "highest_NQR_line_MHz": 0.259}}}, "ground_state": {"method": "r²SCAN", "program": "dft", "energy_above_hull_meV_per_atom": 110, "magnetic_order": "antiferromagnetic"}, "notes_on_the_results": {"notes": ["At Zr and O, a coarser mesh of k-points may change the gradient by up to a quarter, or by 0.04 × 10²¹ V/m² where it is small.", "The remaining notes are on the crystal's structure and ground state.", "The crystal's relaxation began in space group Pm-3m with 5 atoms in the primitive cell, and didn't keep that symmetry.", "Another structure of this formula, one from Alexandria in space group Cm, lies 74 meV per atom below the crystal.", "Against the structure on which the magnetic orders were first compared, the lowest one's relaxation strains the crystal by up to 3.4%."]}, "run_times": {"this_property": ["r²SCAN single point with electric field gradients, 2 runs (10 atoms, spin-polarised): 21 s (980 k-points) and 30 s (2,028 k-points) on 16 vCPUs (AMD EPYC)."]}}